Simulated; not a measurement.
{"formula": "LiIn3Cl4", "space_group": "Pmn2_1", "property": "orbital make-up of the electronic states", "method": {"name": "r²SCAN+rVV10, with Löwdin's projections of the states", "program": "our DFT code", "known_error": "In our tests on 61 crystals, our DFT code and VASP agreed within 0.05 eV on a centre and 1 point on a share nine times in ten, but another choice of orbitals often changes a share by 10 to 60% of itself, and typically moves a centre by 0.1 eV, or by 0.3 for an early metal's d and 0.7 for a metal's p."}, "notes": ["Our DFT code projects the states on free atoms' orbitals, made orthogonal by Löwdin's method, and our own script averages over energy, so counts and shares are approximate.", "A shell's centre is the mean energy of the middle 80% of its filled states, over all its element's atoms, and its marks are the means around their 10% and 90% points. Its count includes its share of the bonds, so a formally empty shell has one too.", "Energies are from the valence-band top, and states are counted down to −17 eV. A shell may have gaps between its marks, so its centre is a mean and needn't be a level. Weight in a distant band can pull a mark far out, and the centre too.", "The shares of the highest filled and the lowest empty state are means over any states that are degenerate with them. Those within 0.3 eV can differ, since a flatter band nearby can outweigh that state.", "The rest of the states lies in shells that aren't named, such as most elements' outer s, or in no orbital, as between the atoms. Most metals' empty p shells aren't projected on, so their neighbours' counts and shares take in part of that weight.", "These states are calculated without spin–orbit coupling, which would split In 5p.", "The remaining notes are on the crystal's structure and ground state.", "The gap of a halide in r²SCAN+rVV10 is typically 25 to 35% too narrow, by our tests."], "caution": "The crystal's structure or ground state is in some doubt; see the notes after the results.", "structure": {"cell": {"a": 10.975, "b": 5.981, "c": 6.4}, "sites": [["Li", "2a", 0, 0.0498, 0], ["In", "2a", 0, 0.7152, 0.5135], ["In", "4b", 0.2341, 0.3462, 0.4634], ["Cl", "2a", 0, 0.1442, 0.3526], ["Cl", "2a", 0, 0.6508, 1.0725], ["Cl", "4b", 0.1845, 0.0742, 0.8184]], "relaxed_in": "r²SCAN+rVV10", "starting_structure": "a calculated one from the Alexandria database"}, "values": {"filled_shells": {"In 5s": {"electrons_per_atom": 1.7, "centre_eV": -2.88, "lower_mark_eV": -5.8, "upper_mark_eV": -0.3}, "In 5p": {"electrons_per_atom": 1.0, "centre_eV": null, "lower_mark_eV": null, "upper_mark_eV": -1.0}, "Cl 3p": {"electrons_per_atom": 5.5, "centre_eV": -3.27, "lower_mark_eV": -4.9, "upper_mark_eV": -1.9}}, "shares_within_0.3_eV_of_the_valence_band_top_percent": {"In 5s": 60, "Cl 3p": 28, "In 5p": 10, "the rest": 2}, "shares_within_0.3_eV_of_the_conduction_band_bottom_percent": {"In 5p": 82, "Cl 3p": 8, "In 5s": 6, "the rest": 5}, "shares_of_the_highest_filled_state_percent": {"In 5s": 61, "Cl 3p": 25, "In 5p": 12, "the rest": 2}, "shares_of_the_lowest_empty_state_percent": {"In 5p": 87, "Cl 3p": 7, "In 5s": 1, "the rest": 5}}, "ground_state": {"method": "r²SCAN+rVV10", "program": "our DFT code", "energy_above_hull_meV_per_atom": 41, "magnetic_order": "none"}, "notes_on_the_results": {"notes": ["Part of In 5p lies far down, among the s bands, which pull its lower mark down to −15.4 eV, and can pull its centre too, which comes out at −4.65 eV, so neither is given as a value.", "The remaining notes are on the crystal's structure and ground state.", "The crystal's relaxation moved far from the starting structure."]}, "run_times": {"this_property": ["Our DFT code, r²SCAN+rVV10 single point with density of states (16 atoms, 60 k-points, 450-point k-mesh for the density of states): 73 s on 16 vCPUs (Intel Xeon)."]}}